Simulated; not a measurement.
{"molecule": "Hf(CH2SiMe3)Cl3", "what": "The cross section and rate for the ionisation of trichloro(trimethylsilylmethyl)hafnium by electrons, with its polarisability, in the gas", "formula": "C4H11Cl3HfSi", "ligands": {"CH2SiMe3": "trimethylsilylmethyl"}, "about": "Each species is calculated as one molecule in vacuum, in its lowest form found. Molecules are chosen to fill series, and some have never been made.", "series": ["The ions of M(CH2SiMe3)Cl3, in the gas", "The ions of HfCl3X, in the gas"], "method": {"structure": "The lowest form found of the neutral, a singlet, from starts that the learned potential OrbMol-v2 proposed. It was relaxed in ωB97X-D3(BJ), in PySCF.", "cross_section": "The binary-encounter-Bethe (BEB) model of Kim and Rudd (Phys. Rev. A 50, 3954), a formula with no fitted constant, on the binding and kinetic energies of Hartree–Fock orbitals from PySCF 2.15.1. Those are in def2-TZVP. The level with the largest share (98%) of the orbital that ωB97X-D3(BJ)'s ion lacks is moved to ωB97M-V's vertical ionisation energy, as is any that lies above that, and the others keep Hartree–Fock's energies, which are often too deep. The rates depend strongly on those levels, so they're rougher than the peak. It's the total over all the ions that a collision gives, but leaves out excitation followed by autoionisation. Orbitals of like energies are listed together. Atoms beyond Ne have that basis uncontracted, and SBKJC core potentials, after Huo and Kim (Chem. Phys. Lett. 319, 576). Ionisation from those cores is left out.", "on_G₀W₀'s_levels": "The same sum, on ωB97X-D3(BJ)'s orbitals in that basis, with their binding energies from PySCF's G₀W₀ (density-fitted, by analytic continuation), and with no level moved. Each estimates a band of the photoelectron spectrum, without spin–orbit coupling, though beyond about 20 eV a real band often breaks up into satellites. Levels that DFT puts deeper than 40 eV only keep DFT's energies, and are marked so. A level's make-up is Löwdin's, in the free atoms' orbitals.", "dipole_and_polarisability": "ωB97M-V without its VV10 term, in PySCF, with all electrons in x2c-TZVPPall and diffuse functions. The polarisability is the electronic part alone, from the dipole in small static fields."}, "checks_against_measurements": ["On 1 measured peak cross section of a transition metal's compound, BEB on Hartree–Fock's levels is off by 0.30 Å² (2.0%), but that is too few to judge. BEB on G₀W₀'s levels is off by 9.7%.", "The rates, and the cross sections away from the peak, aren't checked.", "On 23 measured first photoelectron bands of transition metals' compounds (mostly closed shells), G₀W₀ is off by a mean of 0.25 eV (2.6%) and at most 0.7 eV, which passes the limit of 5% that was set beforehand. Their deeper levels aren't checked.", "On 16 measured polarisabilities (of hydrides, halides, three metallocenes and OsO4), ωB97M-V is off by a mean of 0.31 Å³ (3.6%), which passes the limit of 6% that was set beforehand, as do its trends. It had no case like this one, so this counts as unchecked."], "vertical_ionisation_energy_eV": {"ωB97M-V": 9.8, "PBE0-D3(BJ)": 9.53, "r²SCAN-D4": 9.34, "B2GP-PLYP-D3(BJ)": 9.73}, "Hartree–Fock_orbitals_[binding_eV,kinetic_eV,electrons]": [[11.0, 31.7, 2, "moved to the ionisation energy"], [11.9, 28.7, 4], [12.6, 23.6, 2], [12.9, 23.3, 2], [12.9, 25.2, 4], [13.5, 22.5, 6], [14.2, 26.0, 4], [14.7, 25.6, 6], [15.0, 24.4, 2], [15.4, 23.9, 4], [15.8, 22.7, 4], [17.3, 20.6, 2], [25.1, 33.1, 6], [26.7, 27.3, 2], [29.4, 15.7, 6], [46.7, 43.0, 6], [83.4, 33.2, 2], [304.9, 435.9, 8]], "BEB_cross_section_Å²": {"10 eV": 0.0272, "12 eV": 0.339, "15 eV": 2.54, "20 eV": 9.17, "30 eV": 18.1, "50 eV": 25.2, "70 eV": 26.6, "100 eV": 25.7, "200 eV": 20.1, "500 eV": 11.6, "1000 eV": 6.99}, "its_peak": {"eV": 72, "Å²": 26.6}, "BEB_rate_coefficient_for_Maxwellian_electrons_m³_per_s": {"kT = 2 eV": {"value": 3.9e-16, "with_the_methods'_highest_and_lowest_ionisation_energies": [3.9e-16, 4.4e-16]}, "kT = 3 eV": {"value": 4e-15, "with_the_methods'_highest_and_lowest_ionisation_energies": [4e-15, 4.2e-15]}, "kT = 5 eV": {"value": 3.1e-14, "with_the_methods'_highest_and_lowest_ionisation_energies": [3.1e-14, 3.2e-14]}, "kT = 10 eV": {"value": 1.8e-13, "with_the_methods'_highest_and_lowest_ionisation_energies": [1.8e-13, 1.8e-13]}}, "on_G₀W₀'s_levels": {"G₀W₀_levels_[binding_eV,kinetic_eV,electrons,make-up]": [[10.0, 32.4, 2, "71% C 2p"], [11.0, 29.3, 4, "66% C 2p"], [11.8, 23.9, 2, "99% Cl 3p"], [11.8, 27.3, 2, "46% C 2p, 30% Cl 3p"], [12.1, 24.0, 4, "87% Cl 3p"], [12.6, 22.9, 6, "78% Cl 3p"], [13.1, 26.3, 4, "78% Cl 3p"], [13.7, 26.6, 4, "54% C 2p, 36% H 1s"], [13.8, 25.1, 2, "44% Cl 3p, 28% C 2p"], [14.0, 24.4, 2, "36% C 2p, 35% Cl 3p"], [14.4, 24.1, 4, "57% C 2p, 33% H 1s"], [14.8, 22.9, 4, "56% C 2p, 30% H 1s"], [15.8, 21.1, 2, "59% C 2p, 21% Si 3s"], [21.4, 34.2, 2, "51% C 2s, 31% H 1s"], [22.2, 33.7, 4, "51% C 2s, 37% H 1s"], [23.2, 27.1, 2, "48% C 2s, 30% H 1s"], [24.6, 15.7, 6, "89% Cl 3s"], [42.4, 43.0, 6, "97% Hf 5p", "DFT's"], [74.7, 33.6, 2, "97% Hf 5s", "DFT's"], [279.0, 435.5, 8, "99% C 1s", "DFT's"]], "BEB_cross_section_Å²": {"12 eV": 0.523, "15 eV": 4.12, "20 eV": 11.7, "30 eV": 21.7, "50 eV": 29.1, "70 eV": 30.3, "100 eV": 28.9, "200 eV": 22.3, "500 eV": 12.8, "1000 eV": 7.67}, "its_peak": {"eV": 68, "Å²": 30.3}, "BEB_rate_coefficient_for_Maxwellian_electrons_m³_per_s": {"kT = 2 eV": 5.7e-16, "kT = 3 eV": 5.5e-15, "kT = 5 eV": 4e-14, "kT = 10 eV": 2.1e-13}, "agreement": "Its first level, at 10.02 eV, is 2% above ωB97M-V's vertical ionisation energy. Its peak is 14% above that on Hartree–Fock's levels, and its rate at kT = 3 eV is 39% above theirs."}, "in_ωB97M-V": {"dipole_moment_D": 1.9, "mean_polarisability_Å³": 23.0}, "atoms_in_ωB97X-D3(BJ)_Å": "Hf 0.000 0.000 0.000; C -2.878 -3.771 1.494; Si -2.512 -2.237 0.485; C -4.052 -1.186 0.345; C -1.941 -2.764 -1.224; C -1.162 -1.234 1.321; H -1.984 -4.410 1.581; H -3.203 -3.505 2.513; H -3.677 -4.370 1.028; H -3.866 -0.268 -0.233; H -4.420 -0.893 1.342; H -4.858 -1.744 -0.159; H -1.759 -1.908 -1.894; H -1.017 -3.362 -1.177; H -2.717 -3.384 -1.702; H -1.596 -0.627 2.137; H -0.426 -1.925 1.777; Cl 1.521 -1.422 -1.051; Cl -1.477 1.076 -1.453; Cl 1.083 1.546 1.366", "run_times": ["ωB97X-D3(BJ) relaxations of a neutral species, with its vibrations, and its single points in four functionals and with spin–orbit coupling, and its ions at that structure, its Hartree–Fock orbitals and its dipole in small fields, in PySCF (20 atoms): 1,262 s on 16 vCPUs (AMD EPYC).", "ωB97X-D3(BJ) single points of a neutral and its cation, with the neutral's Hartree–Fock orbitals and G0W0 levels, in PySCF (20 atoms): 212 s on 16 vCPUs (AMD EPYC)."]}